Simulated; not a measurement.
{"title": "Selective deposition: binding and first reactions of BCl₃ [boron trichloride] on bare Si₀.₅Ge₀.₅(100), with buckled dimers (p(2×2))", "notation": "A star marks what is bound to the surface.", "series": [{"series": "Selective deposition: BCl₃ [boron trichloride] on each surface", "what_changes": "the surface"}, {"series": "Selective deposition: each precursor on bare Si₀.₅Ge₀.₅(100), with buckled dimers (p(2×2))", "what_changes": "the precursor"}], "method": {"slab": "The slab was cut from the bulk crystal, with 7 atomic layers and an H-capped back. The lowest 2 layers and their H are held. For this record DFT relaxed all but the 32 held atoms of the slab's 72 (Ge₂₈Si₂₈H₁₆), in a periodic cell of 11.07 by 11.07 Å at 90° (1.22 nm²) that is 27.5 Å high.", "dft": "Plane-wave PAW DFT, with a cutoff of 510 eV (around which the plane waves fade out), a 2×2 mesh of k-points shifted from Γ by 0.5 and 0.5 of a step, Gaussian smearing of 0.01 eV and a dipole correction. Each gas is one molecule in a box, at the same cutoff. Structures were converged on r²SCAN+rVV10's own forces, to 0.03 eV/Å unless a doubt says otherwise, by our optimiser, in which a learned potential only chooses the next point. Each energy is then a single point with a search for lower electronic states, magnetic ones included. The values in HSE06-D3(BJ), optB88-vdW and rev-vdW-DF2 are such single points on r²SCAN+rVV10's structures, and not those methods' own minima or saddles. ωB97M-V was run only where r²SCAN+rVV10 gives the slab a gap of over 1.2 eV in all the states concerned.", "search_for_poses": "Poses of the whole molecule were proposed by the learned potential PET-MAD-S 1.6.0 and another learned potential, from 208 starts and by brief heating. DFT relaxed 7 of the lowest. The bound state is the lowest that stayed whole, of those and of the reactions' own starts, and a lower one may exist.", "search_for_reactions": "The sorts of reaction were chosen by rule, from the molecule's groups and the face's sites. Each was searched with the potential PET-MAD (PET-MAD-S 1.6, learned from r²SCAN without spin), with D3(BJ) added, from many docked starts at a few sites of each kind and from the lowest poses, by climbing from half-made bonds and by driving them. A second search with a learned potential proposed further paths. DFT followed the likeliest paths of the likeliest sorts, going by their tops and by how firmly their products are held. A product is its own path's, and a lower one may lie at another site. No barrier was searched for between the gas, the bound state and a path's own start. A lower path, or another reaction altogether, may exist.", "warnings": "The optimiser's points go through the program's interface for dynamics, which can warn of a trajectory's energy whenever the search jumps to an unrelated structure. A real change of electronic state at a given structure shows against its single point, and is then listed as a doubt.", "states": "All of these are r²SCAN+rVV10's, unless a key names another method. An atom's number is its place in the cell, and a bonded neighbour is any atom within about 1.3 times the sum of the covalent radii, which at a saddle can be a mere contact. Energies count from the surface before the step, with any arriving gas far away. An imaginary wavenumber is from DFT's curvature along a direction that the optimiser's model gave, so its size is a lower limit. Bader's charges are left out where their basins were doubtful, and on a slab with covalent bonds between like atoms, where their signs can mislead. Löwdin's are on another scale, and are too positive by the electrons that their orbitals miss, as their mean shows. A slab's gap and edges are those of the whole thin slab at its k-points, surface states and underside included, so they aren't the material's own. Those points omit Γ, so they can overstate even the slab's gap, and serve only to compare states. Where a molecule has no bound empty level, its LUMO is a state of its box. The dipole is the whole cell's, and is positive where its positive end is on top. Positions are those of the molecule and the atoms that hold it, with the vacuum along +z."}, "known_errors": ["This method's transition states missed our check against measurements: r²SCAN+rVV10 put 18 of 19, mostly of small molecules on silicon and metals, lower against the gas than experiments do, and was off by 0.38 eV on average (76% of their mean size, or 3.7 decades in a rate at 250 °C), and rev-vdW-DF2 by 0.30 eV (59%). A second check judged r²SCAN+rVV10's mean errors by pass marks that we fixed beforehand. Its measurements are mostly of small molecules, and its desorptions mostly of weakly bound ones, near 200 K. The 55 free-energy barriers to desorption from metals were 22% off, mostly too high, which passes, but is no better than guessing one value for all (rev-vdW-DF2 was 30% off, mostly too low, and misses). Without Au and Ag r²SCAN+rVV10's error is 32%, which would miss. The 31 on bare oxides and graphite were 18% off, which passes (rev-vdW-DF2 was 29% off, and misses). The 20 prefactors of desorption were 1.5 decades off, mostly too high, which only just passes, but is no better than guessing one value for all. The 16 free-energy barriers to a first reaction on metals were 26% off, mostly too low, which misses (rev-vdW-DF2 was 26% off, mostly too low, and misses). The 14 free-energy barriers to a layer's decomposition on metals were 51% off, mostly too high, which misses, and is no better than guessing one value for all (rev-vdW-DF2 was 50% off, and misses). The worst was four times too high, in a perfect layer that left its fragments no free site, and 3 more layers gave no value. The 10 chances that a precursor reacts at a collision were 4.2 decades off, too high in 8, which misses, and is no better than guessing one value for all (rev-vdW-DF2 was 4.0 decades off, too high in 8, and misses). About half of those references are our estimates from the dose that saturates a face, whereas the calculation is for its best site. The 12 chances that H₂ or CH₄ reacts at a collision with a metal were 1.6 decades off, too high in 12, which passes (rev-vdW-DF2 was 1.0 decades off, too high in 10, and passes). The 43 full layers' densities were 27% off, which misses. On metals the outcome was right for 42 of 43 molecules that react on heating, and 18 of 27 that leave whole, which misses. Another 5 of its slowest cases hadn't ended. No rate was checked for a precursor of Mo, Ru or Hf, on a native oxide, or for any precursor on a layer.", "In r²SCAN+rVV10, 39 bound states moved by 0.02 eV on average (1% of the binding), and by 0.2 eV at most. The tops of 34 fastest reactions moved by 0.11 eV (11% of the barrier): four were lower by 0.1 to 0.5 eV, and three were higher, the worst by 0.8 and 1.2 eV. Once a slower reaction's top fell by 0.5 eV, which made it the fastest. Both searches share their potentials and their rules for sites, so they can miss the same path.", "Outside the rates, energies are electronic ones, extrapolated to no smearing, with no zero-point, thermal or entropy terms and no spin–orbit coupling. They hold for this slab and coverage, and the slab's size wasn't varied for this case.", "The face is one ideal slab, without steps, defects or impurities other than any that its description names, and it carries one such molecule in each cell.", "These are calculated steps on ideal slabs, and no forecast of whether or where a film grows, even where the methods agree. A rule that we built on such steps called 22 of 50 published cases of selective deposition rightly (44%), where always saying “no selectivity” gets 25."], "doubts": ["The alloy is one random arrangement, with each layer half Ge and every dimer Si–Ge, whereas Ge gathers at a real face."], "binding": {"value": {"quantity": "adsorption energy, which is negative where it binds. With its sign turned it's the barrier to desorption, if none lies in the way of adsorption", "eV": {"r²SCAN+rVV10": -0.43, "HSE06-D3(BJ)": -0.57, "optB88-vdW": -0.5, "rev-vdW-DF2": -0.39}, "agreement": "The slab's 4 methods with dispersion agree on the sign, and span 0.18 eV, or 42% of r²SCAN+rVV10's value."}, "relaxed_poses_above_the_lowest_in_r²SCAN+rVV10_eV": "0.00 (it reacted), 0.19 (it reacted), 0.20 (it reacted), 0.28 (it reacted), 0.29 (it reacted), 1.52, 1.52. These are the relaxations' own energies, before any search for a lower magnetic state.", "held_by": "no bond or hydrogen bond, going by distances", "shortest_distances_Å": {"its B to the face's Ge": 3.29}, "states": {"the surface alone": {"bonded_neighbours_Å": {"Ge50": "Si53 2.45, Si47 2.47, Si42 2.50", "Si51": "Si43 2.32, Ge44 2.36, Ge56 2.45"}, "loewdin_charges_e": {"Ge50": -0.17, "Si51": 0.27, "mean of all atoms": 0.04}, "gap_eV": {"r²SCAN+rVV10": 0.57, "HSE06-D3(BJ)": 0.92}, "band_edges_from_the_vacuum_eV": {"r²SCAN+rVV10": {"highest_filled": -5.3, "lowest_empty": -4.73}, "HSE06-D3(BJ)": {"highest_filled": -5.44, "lowest_empty": -4.52}}, "dipole_e_Å": -0.2}, "the free molecule": {"bonded_neighbours_Å": {"B73": "Cl74 1.74, Cl75 1.74, Cl76 1.74", "Cl74": "B73 1.74"}, "loewdin_charges_e": {"B73": 0.2, "Cl74": 0.01, "mean of all atoms": 0.06}, "homo_lumo_gap_eV": {"r²SCAN+rVV10": 5.6, "HSE06-D3(BJ)": 6.52}}, "the bound molecule": {"bonded_neighbours_Å": {"Ge50": "Si53 2.44, Si47 2.45, Si42 2.48", "Si51": "Si43 2.32, Ge44 2.36, Ge56 2.46", "B73": "Cl76 1.74, Cl75 1.75, Cl74 1.76", "Cl74": "B73 1.76"}, "loewdin_charges_e": {"Ge50": -0.19, "Si51": 0.27, "B73": 0.16, "Cl74": 0.02, "mean of all atoms": 0.04}, "gap_eV": {"r²SCAN+rVV10": 0.58, "HSE06-D3(BJ)": 0.94}, "dipole_e_Å": -0.18}}, "vibrations": {"method": "r²SCAN+rVV10, harmonic, with imaginary wavenumbers written as negative", "moving_atoms": "BCl3", "zero_point_energy_less_the_reactants_eV": 0.0, "wavenumbers_per_cm": [949, 902, 456, 362, 253, 251, 68, 58, 38, 32, 21, 18]}, "positions_Å": "Si42 7.01 6.88 13.85; Si43 4.05 9.74 13.84; Ge44 6.99 12.59 14.03; Si47 9.65 9.51 13.97; Ge50 8.68 7.81 15.45; Si51 4.87 11.75 14.67; Si53 10.41 6.28 14.65; Ge56 3.12 13.25 15.54; B73 7.50 9.78 17.80; Cl74 5.87 9.63 17.16; Cl75 8.53 11.08 17.24; Cl76 7.98 8.79 19.15"}, "notes_on_the_binding": ["HSE06-D3(BJ)'s values are less sure, since the program warned of the surface alone and the bound molecule (dispersion reference change)."], "reactions": [{"sort": "scission of its B–Cl bond", "equation": "BCl₃ → BCl₂* + Cl*", "reacting_bonds": {"where_the_path's_search_began": "with the molecule's B brought to a Ge atom bonded to one Ge and two Si, and its Cl to a Si atom bonded to one Ge and two Si, across the bond between those", "bonds_to_form": ["B73–Ge54", "Cl76–Si55"], "bonds_to_break": ["B73–Cl76"], "bonds_free_to_break_or_stay": ["Ge54–Si55"]}, "outcome": "No barrier was found along this path. DFT followed it downhill to the reacted state. It starts 0.37 eV below the reactants apart, with the gas's nearest atom 3.0 Å from one of the surface's. That took a rough scan of the bonds' lengths out of a shallow minimum, which rose by no more than 0.01 eV.", "values": [{"quantity": "reaction energy with all the products on the surface, from the reactants apart", "eV": {"r²SCAN+rVV10": -1.95, "HSE06-D3(BJ)": -2.05, "optB88-vdW": -1.75, "rev-vdW-DF2": -1.63}, "agreement": "The slab's 4 methods with dispersion agree on the sign, and span 0.42 eV, or 22% of r²SCAN+rVV10's value."}], "notes": ["HSE06-D3(BJ)'s values are less sure, since the program warned of the surface before the step, the path's start and the path's end (dispersion reference change)."], "states": [{"state": "the path's start", "is": "a minimum", "energy_eV": -0.37, "lengths_Å": {"B73–Ge54": 3.54, "Cl76–Si55": 2.95, "B73–Cl76": 1.77, "Ge54–Si55": 2.48}, "bonded_neighbours_Å": {"Ge54": "Si55 2.48, Si43 2.49, Ge46 2.51", "Si55": "Si47 2.33, Si48 2.34, Ge54 2.48", "B73": "Cl74 1.73, Cl75 1.73, Cl76 1.77", "Cl76": "B73 1.77"}, "loewdin_charges_e": {"Ge54": -0.17, "Si55": 0.24, "B73": 0.17, "Cl76": 0.05, "mean of all atoms": 0.04}, "gap_eV": {"r²SCAN+rVV10": 0.61, "HSE06-D3(BJ)": 0.97}, "dipole_e_Å": -0.03}, {"state": "the path's end", "is": "a minimum", "energy_eV": -1.95, "lengths_Å": {"B73–Ge54": 2.05, "Cl76–Si55": 2.09, "B73–Cl76": 3.65, "Ge54–Si55": 2.47}, "bonded_neighbours_Å": {"Ge54": "B73 2.05, Si43 2.41, Si55 2.47, Ge46 2.44", "Si55": "Cl76 2.09, Si47 2.36, Si48 2.36, Ge54 2.47", "B73": "Cl75 1.74, Cl74 1.74, Ge54 2.05", "Cl76": "Si55 2.09"}, "loewdin_charges_e": {"Ge54": 0.05, "Si55": 0.39, "B73": 0.03, "Cl76": -0.24, "mean of all atoms": 0.04}, "gap_eV": {"r²SCAN+rVV10": 0.69, "HSE06-D3(BJ)": 1.07}, "dipole_e_Å": -0.28}], "positions_Å": {"the path's end": "Si43 4.10 9.79 13.80; Ge46 1.34 7.01 13.92; Si47 -1.37 9.51 13.94; Si48 1.51 12.40 13.85; Ge54 2.26 8.94 15.10; Si55 0.44 10.62 14.98; B73 2.60 8.66 17.10; Cl74 3.77 9.66 17.92; Cl75 1.66 7.50 17.99; Cl76 -0.03 11.18 16.94"}}], "rates": {"about": "Rates are by transition-state theory, from each named method's energies on r²SCAN+rVV10's structures, with a value for each temperature. The spread is the range of the methods' logarithms. rev-vdW-DF2 and optB88-vdW are close kin, so their agreement shows little. Gases are ideal, with their translation, rigid rotation, symmetry number and spin. Calculated vibrations are r²SCAN+rVV10's harmonic ones, of the whole molecule and of the surface's light atoms that it engages. A small imaginary one counts as real, and any under 50 cm⁻¹ is raised to that. Every site is taken to cover 0.2 nm², to match the calculated one, to ignore its neighbours and to trap each molecule that strikes it while it's empty. Desorption follows from that by detailed balance. “At once” marks a constant over kT/h, about 10¹³ s⁻¹, where this theory fails and no spread is given. A reaction's rate is how fast an unreacted site is converted for good, if that were its only reaction. A product can fall back until its by-product leaves, or until a further step uses it up, which is assumed to take a second. Only the time that a site spends unreacted is counted, so a rate can exceed that step's. A reaction with no barrier, whose product lies below the bound molecule, is taken straight from the gas, with no wait as that molecule, so its rate is an upper limit. The rate includes the wait for a molecule, so it can't exceed the collisions, and methods that all reach that limit may still differ on the barrier. Tunnelling, other conformers and a weakly bound molecule's free gliding are left out, so the spread isn't the whole error. These are single steps on an ideal face, and not rates of growth.", "celsius": [150, 250, 350, 450], "gas_pressure_Pa": 10, "log10_collisions_with_a_site_per_second": [4.4, 4.3, 4.3, 4.3], "the_whole_molecule": {"vibrations": "calculated", "entropy_of_adsorption_J_per_mol_K_at_250_C_and_1_bar": -139, "desorption": {"log10_prefactor_per_second_at_250_C": 15.4, "arrhenius_activation_energy_eV_at_250_C": {"r²SCAN+rVV10": 0.32, "rev-vdW-DF2": 0.28, "optB88-vdW": 0.39, "HSE06-D3(BJ)": 0.46}, "log10_rate_constant_per_second": {"r²SCAN+rVV10": [11.5, 12.3, 12.8, 13.1], "rev-vdW-DF2": [12.0, 12.7, 13.1, "at once"], "optB88-vdW": [10.7, 11.6, 12.2, 12.6], "HSE06-D3(BJ)": [9.9, 10.9, 11.6, 12.1], "spread": [2.1, 1.8, 1.5, null]}}, "log10_share_of_sites_taken_if_it_did_not_react": {"r²SCAN+rVV10": [-7.2, -8.0, -8.5, -8.8], "rev-vdW-DF2": [-7.6, -8.4, -8.8, -9.1], "optB88-vdW": [-6.3, -7.3, -7.9, -8.4], "HSE06-D3(BJ)": [-5.5, -6.6, -7.3, -7.9], "spread": [2.1, 1.8, 1.5, 1.2]}}, "reactions": [{"equation": "BCl₃ → BCl₂* + Cl*", "note": "No barrier was found on the path to its product. By r²SCAN+rVV10 at 350 °C its product mostly falls back, so its rate rests on the assumed further step, and would be higher if that is quicker.", "vibrations": "calculated", "log10_rate_of_first_reaching_its_product_per_site_per_second": {"r²SCAN+rVV10": [4.4, 4.3, 4.3, 4.3], "rev-vdW-DF2": [4.4, 4.3, 4.3, 4.3], "optB88-vdW": [4.4, 4.3, 4.3, 4.3], "HSE06-D3(BJ)": [4.4, 4.3, 4.3, 4.3], "spread": [0.0, 0.0, 0.0, 0.0]}, "log10_rate_per_site_per_second": {"r²SCAN+rVV10": [4.4, 4.3, 3.1, 1.1], "rev-vdW-DF2": [4.4, 2.9, 0.6, -1.1], "optB88-vdW": [4.4, 3.9, 1.6, -0.2], "HSE06-D3(BJ)": [4.4, 4.3, 3.8, 1.8], "spread": [0.0, 1.4, 3.2, 2.9]}}]}, "run_times": ["placing of the adsorbate's starts, by geometry alone: 2 s on 4 vCPUs (Intel Xeon).", "relaxations with a learned potential, and not DFT, 2 runs (76 atoms): 2 to 30 s each on one shared H100.", "anneals by molecular dynamics, and relaxations with a learned potential, and not DFT, 2 runs (76 atoms): 34 to 51 s each on one shared H100.", "search for poses with the learned potential PET-MAD-S 1.6.0 and D3 (76 atoms): 559 s on 16 vCPUs (AMD EPYC).", "r²SCAN+rVV10 relaxation, with the learned potential PET-MAD choosing the steps, 10 runs (72 to 76 atoms): 37 to 644 s each on 16 vCPUs (AMD EPYC, Intel Xeon).", "r²SCAN+rVV10 single point, with a search for lower electronic states, 6 runs (72 to 76 atoms): 125 to 496 s each on 16 vCPUs (AMD EPYC, Intel Xeon).", "r²SCAN+rVV10 relaxation of a molecule in the DFT code, with the learned potential PET-MAD choosing the steps (4 atoms): 22 s on 8 vCPUs (Intel Xeon).", "r²SCAN+rVV10 single point of a molecule in the DFT code, with a search for lower electronic states (4 atoms): 34 s on 8 vCPUs (Intel Xeon).", "search for the step's paths with the learned potential PET-MAD and D3(BJ) (76 atoms): 2,248 s on 16 vCPUs (AMD EPYC).", "first guesses at the step's saddles with the learned potential PET-MAD and D3(BJ) (76 atoms): 310 s on 16 vCPUs (AMD EPYC).", "searches for saddles and their ends with a learned potential, and not DFT, 3 runs (76 atoms): 23 to 137 s each on one shared H100.", "turning groups about their bonds, with no energies: 2 s on 4 vCPUs (AMD EPYC).", "checks of the proposed structures with the learned potential PET-MAD and D3(BJ) (76 atoms): 61 s on 8 vCPUs (AMD EPYC).", "r²SCAN+rVV10 search for saddles and their ends in the DFT code, with the learned potential PET-MAD choosing the steps (76 atoms): 3,900 s on 32 vCPUs (AMD EPYC).", "rev-vdW-DF2 single point of a molecule in the DFT code, with a search for lower electronic states (4 atoms): 25 s on 8 vCPUs (Intel Xeon).", "optB88-vdW single point of a molecule in the DFT code, with a search for lower electronic states (4 atoms): 24 s on 8 vCPUs (Intel Xeon).", "HSE06-D3(BJ) single point of a molecule in the DFT code, with a search for lower electronic states (4 atoms): 29 s on 8 vCPUs (Intel Xeon).", "rev-vdW-DF2 single point, with a search for lower electronic states, 2 runs (72 to 76 atoms): 79 to 91 s each on 16 vCPUs (AMD EPYC).", "optB88-vdW single point, with a search for lower electronic states, 2 runs (72 to 76 atoms): 102 to 104 s each on 16 vCPUs (AMD EPYC).", "HSE06-D3(BJ) single point, with a search for lower electronic states, 2 runs (72 to 76 atoms): 403 to 465 s each on 16 vCPUs (AMD EPYC).", "rev-vdW-DF2 single points on 2 structures in the DFT code, with a search for lower electronic states (76 atoms): 171 s on 16 vCPUs (AMD EPYC).", "optB88-vdW single points on 2 structures in the DFT code, with a search for lower electronic states (76 atoms): 168 s on 16 vCPUs (AMD EPYC).", "HSE06-D3(BJ) single points on 2 structures in the DFT code, with a search for lower electronic states (76 atoms): 2,992 s on 16 vCPUs (Intel Xeon).", "r²SCAN+rVV10 force constants by finite differences in the DFT code, 3 runs (72 to 76 atoms): 232 to 894 s each on 16 vCPUs (AMD EPYC, Intel Xeon).", "r²SCAN+rVV10 force constants by finite differences in the DFT code (4 atoms): 57 s on 8 vCPUs (AMD EPYC)."]}